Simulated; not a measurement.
{"material": "Hf0.5Zr0.5O2 with Sr on 3.12% of the cation sites and compensating vacancies on 1.56% of the O sites, as a (111) film at 0% biaxial strain", "series": ["Fluorite oxides with 1 Sr on cation sites and 1 anion vacancy, in a cell of 32 formula units, as a (111) film at 0% strain: the host changes", "Hf0.5Zr0.5O2 with 1 X on cation sites and 1 anion vacancy, in a cell of 32 formula units, as a (111) film at 0% strain: the element X changes", "Hf0.5Zr0.5O2 with n Sr on cation sites and n anion vacancies, in a cell of 32 formula units, as a (111) film at 0% strain: the number n changes", "Hf0.5Zr0.5O2 with 1 Sr on cation sites and 1 anion vacancy, in a cell of 32 formula units, as a (111) film: the strain changes"], "method": "Plane-wave PAW DFT in our DFT code, with static nuclei, in a neutral periodic cell of 32 formula units, Zr16Hf15SrO63. Structures were searched with the learned potential PET-MAD, which also proposed the steps, and relaxed on r²SCAN+rVV10's forces at the k-point (¼, ¼, ¼). Values in r²SCAN, PBEsol and LDA are each relaxed again in that functional, on its own lattice, and HSE06's are single points on the r²SCAN+rVV10 structures. Energies, gaps and charges are taken on four k-points that include Γ, after a search for lower electronic states, which also tries spin in the main method, and in the others if the gap is narrow. A gap is between the last filled and the first empty level there, a defect's included. The smooth cutoff is centred at 570 eV, or 510 eV in HSE06. The film is a bulk cell with no surfaces, whose plane is held at this strain from the same composition's stress-free polar phase (positive is tensile). It can stretch and shear out of that plane. The polar phase's long axis is a, its polar and spacer layers alternate along b, and its polar axis is c. Space groups are those of the pure oxides. The starting state was tested for a plateau by relaxing its atoms further, towards 0.001 eV/Å, and then its cell if they moved, and any fall of over 0.5 meV per formula unit was kept. The reversed states and any minimum on a route weren't tested so. The cations are in one fixed quasi-random arrangement. Coordinations are Hoppe's effective ones, with their weighted bond lengths. The dopants' and vacancies' sites aren't searched again in the reversed state, so it can differ in energy. Uniform reversal is a climbing elastic band on which the rows of anions along c are held in step, as is the ions' net shift along a and b. The atoms are otherwise free. A barrier is its top over the starting state. That top wasn't tested for a second unstable direction, so a lower way may lie beside it. The polarisation is half the charge that a reversal moves along c, by Berry phases. Those phases, and the images' and the reversed state's energies, are at (¼, ¼, ¼). The steepest slope is the field along c at which the band's own path would run downhill throughout. Nothing is relaxed in a field, so it only estimates the intrinsic coercive field. Real films switch by nuclei and moving walls, at lower fields. The free path holds no atoms, and its barrier depends on the cell's size. It was searched with PET-MAD, on which its way between the saddles rests. The other methods have only the saddle that is highest in the main one.", "known_errors": ["The checks against measurements give mean differences, for r²SCAN+rVV10 unless another method is named. Our marks were set beforehand. A value's is in brackets, and changes between compositions or stresses have to be within 50% of their size, with 80% going the right way.", "The polarisation by the tetragonal route, against spontaneous ones inferred from Y-doped HfO2 films: 12% off on 3 values (mark 20%). This met our marks.", "That polarisation, against √3 times the remanent one of (111) HfO2 films with Ce, Y or Zr: 2.1 times as large on 5 values (mark 20%); the changes are 46% off; 2 of 2 go the right way. This missed our marks. A remanent value counts only the part of a film that is polar and switches.", "The steepest slope of a uniform reversal's energy against its polarisation, on the route where it's least, against the coercive fields along c of (111) HfO2 films with Ce, Y or Zr: 7.7 times as large on 5 values (mark 50%). This missed our marks. Films switch by nuclei and moving walls.", "Barriers have no measured values. Other dopants weren't checked, nor the effects of vacancies or strain.", "VASP's r²SCAN+rVV10 differs by 4% on 22 barriers (of 74 meV per formula unit on average).", "In undoped crystals, on 24 barriers (of 106 meV per formula unit on average), the differences from the RPA are 5% for r²SCAN+rVV10, 7% for r²SCAN, 5% for PBEsol, 9% for LDA and 12% for HSE06.", "The free path is searched twice, the second time harder, and the lower sound one is kept. ", "Our DFT code warns that the Berry phases' mesh is coarse, but 2×2×4 k-points changed 15 polarisations by 0.3% at most.", "Another quasi-random arrangement of the dopants changed 48 uniform barriers by 11% on average, and 37 meV per formula unit at most."], "starting_state": {"r²SCAN+rVV10": {"a_b_c_A": [5.26, 5.048, 5.086], "volume_per_cation_site_A3": 33.76, "by_element": {"Sr": {"coordination": 6.3, "bond_A": 2.441, "bader_charge_e": 1.59}, "Hf": {"coordination": 6.7, "bond_A": 2.129, "bader_charge_e": 2.73}, "Zr": {"coordination": 6.6, "bond_A": 2.143, "bader_charge_e": 2.69}, "O": {"coordination": 3.4, "bond_A": 2.137, "bader_charge_e": -1.36}}, "mean_anion_shifts_from_fluorite_A": {"tetragonal_along_a": 0.347, "polar_along_c": 0.28, "antipolar_along_c": 0.277}, "mean_stress_in_the_plane_GPa": 0.0}, "gap_eV": {"r²SCAN+rVV10": 4.05, "HSE06": 5.16}}, "uniform_reversal": {"by the tetragonal structure": {"motion": "The threefold oxygens go back through their fluorite sites, and the same layers end polar.", "barrier_meV_per_formula_unit": {"r²SCAN+rVV10": 57.8, "r²SCAN": 57.3, "PBEsol": 54.5, "LDA": 51.7, "HSE06": 53.5}, "polarisation_uC_per_cm2": {"r²SCAN+rVV10": 48.7, "r²SCAN": 47.1, "PBEsol": 49.4, "LDA": 51.2}, "steepest_slope_as_a_field_there_and_back_MV_per_cm": {"r²SCAN+rVV10": [10.9, 8.4], "r²SCAN": [11.3, 9.4], "PBEsol": [10.5, 8.5], "LDA": [10.1, 7.9]}, "reversed_state's_energy_meV_per_formula_unit": {"r²SCAN+rVV10": 30.5, "r²SCAN": 28.6, "PBEsol": 26.8, "LDA": 27.9}, "r²SCAN+rVV10": {"tetragonal_minimum": "yes", "polarisation_normal_to_the_film_uC_per_cm2": 28.4, "anions'_mean_travel_against_the_cations_A": 0.531, "effective_charge_of_an_anion_over_that_travel_e": -1.96, "images": {"charge_switched_uC_per_cm2": [0.0, 6.1, 12.5, 20.5, 30.8, 36.5, 43.4, 54.9, 65.2, 73.1, 83.1, 90.8, 97.5], "energy_meV_per_formula_unit": [0.0, 6.4, 20.7, 35.7, 42.6, 41.1, 38.8, 43.9, 53.6, 57.7, 50.0, 36.9, 30.5], "largest_force_left_eV_per_A": 0.03}}, "top": {"r²SCAN+rVV10": {"a_b_c_A": [5.23, 5.069, 5.088], "angles_deg": [89.7, 90.3, 90.1], "volume_per_cation_site_A3": 33.72, "by_element": {"Sr": {"coordination": 6.7, "bond_A": 2.41, "bader_charge_e": 1.59}, "Hf": {"coordination": 6.3, "bond_A": 2.117, "bader_charge_e": 2.73}, "Zr": {"coordination": 6.4, "bond_A": 2.137, "bader_charge_e": 2.69}, "O": {"coordination": 3.2, "bond_A": 2.131, "bader_charge_e": -1.36}}, "mean_anion_shifts_from_fluorite_A": {"tetragonal_along_a": 0.294, "polar_along_c": -0.111, "antipolar_along_c": -0.092}, "mean_stress_in_the_plane_GPa": -1.7}, "gap_eV": {"r²SCAN+rVV10": 4.3, "HSE06": 5.43}}}, "with the layers changing roles": {"motion": "The spacer layers turn polar as the polar ones turn into spacers. Halfway is the Pbcn structure, or the tetragonal one where the antipolar shift vanishes.", "barrier_meV_per_formula_unit": {"r²SCAN+rVV10": 58.6, "r²SCAN": 56.8, "PBEsol": 55.6, "HSE06": 55.0}, "polarisation_uC_per_cm2": {"r²SCAN+rVV10": 49.2, "r²SCAN": 47.3, "PBEsol": 49.7, "LDA": 51.9}, "steepest_slope_as_a_field_there_and_back_MV_per_cm": {"r²SCAN+rVV10": [11.4, 10.4], "r²SCAN": [11.2, 9.9], "PBEsol": [10.9, 9.9], "LDA": [10.5, 9.5]}, "reversed_state's_energy_meV_per_formula_unit": {"r²SCAN+rVV10": 20.9, "r²SCAN": 19.0, "PBEsol": 20.1, "LDA": 22.4}, "antipolar_shift_near_halfway_A": {"r²SCAN+rVV10": 0.03, "r²SCAN": 0.04, "PBEsol": 0.03, "LDA": 0.03}, "r²SCAN+rVV10": {"polarisation_normal_to_the_film_uC_per_cm2": 28.7, "anions'_mean_travel_against_the_cations_A": 0.537, "effective_charge_of_an_anion_over_that_travel_e": -1.96, "images": {"charge_switched_uC_per_cm2": [0.0, 1.0, 2.8, 6.7, 12.7, 21.4, 35.1, 54.7, 70.9, 79.9, 86.9, 92.5, 98.5], "energy_meV_per_formula_unit": [0.0, 0.2, 1.5, 7.2, 20.9, 39.7, 49.7, 49.3, 58.5, 51.8, 38.3, 26.6, 20.9], "largest_force_left_eV_per_A": 0.05}}, "top": {"r²SCAN+rVV10": {"a_b_c_A": [5.237, 5.074, 5.091], "angles_deg": [89.6, 90.2, 90.0], "volume_per_cation_site_A3": 33.82, "by_element": {"Sr": {"coordination": 6.8, "bond_A": 2.426, "bader_charge_e": 1.59}, "Hf": {"coordination": 6.3, "bond_A": 2.12, "bader_charge_e": 2.73}, "Zr": {"coordination": 6.3, "bond_A": 2.137, "bader_charge_e": 2.69}, "O": {"coordination": 3.2, "bond_A": 2.132, "bader_charge_e": -1.36}}, "mean_anion_shifts_from_fluorite_A": {"tetragonal_along_a": 0.293, "polar_along_c": -0.098, "antipolar_along_c": 0.103}, "mean_stress_in_the_plane_GPa": -0.6}, "gap_eV": {"r²SCAN+rVV10": 4.3, "HSE06": 5.41}}}, "across the cation planes": {"motion": "The threefold oxygens go on through a plane of cations, by the Pbcm structure. That moves charge the opposite way to the other two routes.", "barrier_meV_per_formula_unit": {"r²SCAN+rVV10": 147.3, "r²SCAN": 158.1, "PBEsol": 148.9, "LDA": 148.2, "HSE06": 173.8}, "polarisation_uC_per_cm2": {"r²SCAN+rVV10": 65.2, "r²SCAN": 66.4, "PBEsol": 65.1, "LDA": 65.1}, "steepest_slope_as_a_field_there_and_back_MV_per_cm": {"r²SCAN+rVV10": [17.7, 16.5], "r²SCAN": [18.3, 17.2], "PBEsol": [18.2, 16.9], "LDA": [19.3, 17.6]}, "reversed_state's_energy_meV_per_formula_unit": {"r²SCAN+rVV10": 0.7, "r²SCAN": 0.8, "PBEsol": 0.6, "LDA": 0.5}, "r²SCAN+rVV10": {"polarisation_normal_to_the_film_uC_per_cm2": 37.9, "anions'_mean_travel_against_the_cations_A": 0.689, "effective_charge_of_an_anion_over_that_travel_e": -2.02, "images": {"charge_switched_uC_per_cm2": [0.0, 7.1, 16.4, 29.2, 46.0, 64.7, 84.1, 100.5, 113.6, 123.3, 130.3], "energy_meV_per_formula_unit": [0.0, 7.3, 34.1, 80.9, 128.0, 146.8, 126.4, 80.8, 35.5, 8.5, 0.7], "largest_force_left_eV_per_A": 0.05}}, "top": {"r²SCAN+rVV10": {"a_b_c_A": [5.294, 4.996, 5.021], "angles_deg": [91.3, 90.4, 90.2], "volume_per_cation_site_A3": 33.19, "by_element": {"Sr": {"coordination": 6.2, "bond_A": 2.459, "bader_charge_e": 1.59}, "Hf": {"coordination": 6.2, "bond_A": 2.118, "bader_charge_e": 2.72}, "Zr": {"coordination": 6.0, "bond_A": 2.121, "bader_charge_e": 2.67}, "O": {"coordination": 3.0, "bond_A": 2.11, "bader_charge_e": -1.35}}, "mean_anion_shifts_from_fluorite_A": {"tetragonal_along_a": 0.354, "polar_along_c": 0.614, "antipolar_along_c": 0.613}, "mean_stress_in_the_plane_GPa": 1.0}, "gap_eV": {"r²SCAN+rVV10": 3.92, "HSE06": 4.99}}}}, "easiest_uniform_route": {"r²SCAN+rVV10": "by the tetragonal structure or with the layers changing roles (within 2 meV)", "r²SCAN": "with the layers changing roles or by the tetragonal structure (within 2 meV)", "PBEsol": "by the tetragonal structure or with the layers changing roles (within 2 meV)", "LDA": "by the tetragonal structure", "HSE06": "by the tetragonal structure or with the layers changing roles (within 2 meV)"}, "lowest_free_path_found": {"search": "PET-MAD relaxed 14 paths, towards 3 reversed states. The one that was kept, by its r²SCAN+rVV10 top, began as the route by the tetragonal structure, taken as a moving front. It has 2 high summits in PET-MAD, of which r²SCAN+rVV10 refined 1.", "barrier_meV_per_formula_unit": {"r²SCAN+rVV10": 47.3, "r²SCAN": 46.9, "PBEsol": 44.2, "LDA": 39.9, "HSE06": 44.0}, "r²SCAN+rVV10": {"barrier_eV_per_cell": 1.51, "barrier_over_the_lowest_uniform_one": 0.82, "rows_of_oxygen_at_the_top": {"under a fifth of the way": 0, "on their way": 8, "over four fifths of the way": 0}}, "top": {"r²SCAN+rVV10": {"a_b_c_A": [5.222, 5.072, 5.087], "angles_deg": [89.7, 90.5, 90.2], "volume_per_cation_site_A3": 33.68, "by_element": {"Sr": {"coordination": 7.4, "bond_A": 2.474, "bader_charge_e": 1.59}, "Hf": {"coordination": 6.4, "bond_A": 2.124, "bader_charge_e": 2.73}, "Zr": {"coordination": 6.5, "bond_A": 2.142, "bader_charge_e": 2.69}, "O": {"coordination": 3.3, "bond_A": 2.137, "bader_charge_e": -1.36}}, "mean_anion_shifts_from_fluorite_A": {"tetragonal_along_a": 0.286, "polar_along_c": -0.073, "antipolar_along_c": -0.051}, "mean_stress_in_the_plane_GPa": -0.9}, "gap_eV": {"r²SCAN+rVV10": 4.53, "HSE06": 5.68}}}, "changes": {"from": "Hf0.5Zr0.5O2 with Sr on 3.12% of the cation sites and compensating vacancies on 1.56% of the O sites, stress-free", "the barrier to uniform reversal by the tetragonal structure, in meV per formula unit": {"r²SCAN+rVV10": 2.5, "PBEsol": 2.3, "LDA": 2.7, "HSE06": 2.8, "methods_agree_on_the_sign": "yes among these, but there is no value in r²SCAN", "note": "The other case's record lists a doubt on this."}, "the barrier to uniform reversal with the layers changing roles, in meV per formula unit": {"r²SCAN+rVV10": 1.7, "r²SCAN": 1.6, "PBEsol": 1.7, "HSE06": 1.8, "methods_agree_on_the_sign": "too close to tell"}, "the barrier to uniform reversal across the cation planes, in meV per formula unit": {"r²SCAN+rVV10": 1.6, "r²SCAN": 0.7, "PBEsol": 0.8, "LDA": 3.2, "HSE06": -0.9, "methods_agree_on_the_sign": "too close to tell"}, "the barrier on the lowest free path found, in meV per formula unit": {"r²SCAN": 1.7, "LDA": 2.1, "HSE06": 2.1, "methods_agree_on_the_sign": "too close to tell"}, "the polarisation that reverses by the tetragonal structure, in μC/cm²": {"r²SCAN+rVV10": 0.3, "r²SCAN": 0.3, "PBEsol": 0.2, "LDA": 0.2, "methods_agree_on_the_sign": "too close to tell"}, "the polarisation that reverses across the cation planes, in μC/cm²": {"r²SCAN+rVV10": 0.0, "r²SCAN": 0.0, "PBEsol": 0.0, "LDA": 0.1, "methods_agree_on_the_sign": "too close to tell"}}, "r²SCAN+rVV10_structure_at_the_top_by_the_tetragonal_structure": {"cell_A": [[10.46, 0.047, 0.002], [-0.063, 10.139, 0.002], [-0.063, 0.047, 10.176]], "fractional_positions": {"Sr": "0.9897 0.9963 0.0128", "Hf": "0.9955 0.0057 0.5293; 0.0064 0.2525 0.7758; 0.9933 0.4948 0.5161; 0.0051 0.7503 0.2775; 0.2416 0.2471 0.5254; 0.2471 0.7526 0.5242; 0.5043 0.2452 0.2784; 0.5112 0.2570 0.7778; 0.4897 0.5110 0.0330; 0.4891 0.5034 0.5233; 0.5083 0.7453 0.2849; 0.7450 0.0190 0.7644; 0.7373 0.2422 0.0289; 0.7470 0.2502 0.5190; 0.7399 0.7416 0.0370", "Zr": "0.0055 0.2386 0.2688; 0.9920 0.5083 0.0265; 0.0216 0.7323 0.7601; 0.2519 0.0019 0.2711; 0.2628 0.0126 0.7801; 0.2403 0.2488 0.0247; 0.2537 0.5046 0.2775; 0.2662 0.5078 0.7815; 0.2384 0.7479 0.0306; 0.4927 0.0084 0.0321; 0.4892 0.0073 0.5279; 0.5127 0.7505 0.7756; 0.7538 0.0000 0.2751; 0.7562 0.4999 0.2746; 0.7595 0.5064 0.7732; 0.7571 0.7534 0.5287", "O": "0.1449 0.1225 0.1482; 0.1005 0.1120 0.3926; 0.1489 0.1059 0.6352; 0.1190 0.1302 0.8805; 0.0796 0.3575 0.1226; 0.1588 0.3616 0.3786; 0.0842 0.3513 0.6202; 0.1665 0.3675 0.8749; 0.1408 0.6094 0.1467; 0.1028 0.6173 0.3987; 0.1519 0.6156 0.6487; 0.1146 0.6177 0.8990; 0.1031 0.8508 0.1421; 0.1629 0.8601 0.3790; 0.0925 0.8525 0.6164; 0.1532 0.8647 0.8727; 0.3914 0.1409 0.1502; 0.3514 0.1330 0.3991; 0.3956 0.1410 0.6508; 0.3619 0.1421 0.9011; 0.3318 0.4012 0.1219; 0.4102 0.3891 0.3773; 0.3353 0.3935 0.6253; 0.4211 0.4008 0.8772; 0.3915 0.6440 0.1495; 0.3542 0.6334 0.3972; 0.4046 0.6393 0.6453; 0.3618 0.6436 0.8974; 0.3390 0.8993 0.1208; 0.4094 0.8865 0.3834; 0.3428 0.8902 0.6322; 0.4246 0.8987 0.8756; 0.6363 0.1135 0.1504; 0.6021 0.1175 0.3991; 0.6416 0.1390 0.6465; 0.6043 0.1224 0.8973; 0.5813 0.3581 0.1279; 0.6574 0.3604 0.3793; 0.5914 0.3828 0.6382; 0.6702 0.3634 0.8782; 0.6362 0.6137 0.1570; 0.6054 0.6176 0.4068; 0.6561 0.6405 0.6588; 0.6095 0.6251 0.9073; 0.5882 0.8600 0.1373; 0.6579 0.8628 0.3914; 0.6018 0.8893 0.6492; 0.7000 0.8782 0.8970; 0.8741 0.1435 0.1562; 0.8521 0.1226 0.4058; 0.8951 0.1337 0.6475; 0.8504 0.1452 0.8871; 0.8283 0.3998 0.1115; 0.9071 0.3809 0.3725; 0.8360 0.3922 0.6205; 0.9222 0.4096 0.8620; 0.8920 0.6307 0.1539; 0.8521 0.6258 0.4021; 0.9042 0.6246 0.6434; 0.8655 0.6602 0.8978; 0.8401 0.8734 0.1467; 0.9075 0.8782 0.3953; 0.8564 0.8833 0.6599"}}, "run_times": ["tighter r²SCAN+rVV10 relaxations of the phases in our DFT code, 6 runs (95 atoms): 53 to 215 s each on 8 vCPUs (AMD EPYC 9755, Intel Xeon).", "one route's r²SCAN+rVV10 relaxations and elastic bands in our DFT code, with starts and steps from PET-MAD, 3 runs (95 atoms): 1,184 to 1,789 s each on 8 vCPUs (AMD EPYC 9755).", "a search for paths with PET-MAD, and its r²SCAN+rVV10 saddles in our DFT code, 2 runs (95 atoms): 1,129 to 1,703 s each on 16 vCPUs (AMD EPYC 9755).", "r²SCAN+rVV10 single points in our DFT code, with a search for lower electronic states and Bader charges (95 atoms): 2,488 s on 8 vCPUs (AMD EPYC 9755).", "the phases, bands and saddle relaxed again in r²SCAN, in our DFT code, with steps from PET-MAD (95 atoms): 2,361 s on 8 vCPUs (AMD EPYC 9755).", "tighter r²SCAN relaxations of the phases in our DFT code (95 atoms): 295 s on 8 vCPUs (AMD EPYC 9755).", "r²SCAN single points in our DFT code, with a search for lower electronic states (95 atoms): 858 s on 8 vCPUs (AMD EPYC 9755).", "the phases, bands and saddle relaxed again in PBEsol, in our DFT code, with steps from PET-MAD (95 atoms): 1,447 s on 8 vCPUs (AMD EPYC 9755).", "tighter PBEsol relaxations of the phases in our DFT code (95 atoms): 251 s on 8 vCPUs (AMD EPYC 9755).", "PBEsol single points in our DFT code, with a search for lower electronic states (95 atoms): 207 s on 8 vCPUs (AMD EPYC 9755).", "the phases, bands and saddle relaxed again in LDA, in our DFT code, with steps from PET-MAD (95 atoms): 2,264 s on 8 vCPUs (AMD EPYC 9755).", "tighter LDA relaxations of the phases in our DFT code (95 atoms): 146 s on 8 vCPUs (AMD EPYC 9755).", "LDA single points in our DFT code, with a search for lower electronic states (95 atoms): 155 s on 8 vCPUs (AMD EPYC 9755).", "HSE06 single points in our DFT code, with a search for lower electronic states (95 atoms): 73 s on one H100.", "r²SCAN+rVV10 single points in our DFT code, with a search for lower electronic states and Berry phases (95 atoms): 2,862 s on 8 vCPUs (AMD EPYC 9755).", "r²SCAN single points in our DFT code, with a search for lower electronic states and Berry phases (95 atoms): 2,169 s on 8 vCPUs (AMD EPYC 9755).", "PBEsol single points in our DFT code, with a search for lower electronic states and Berry phases (95 atoms): 522 s on 8 vCPUs (AMD EPYC 9755).", "LDA single points in our DFT code, with a search for lower electronic states and Berry phases (95 atoms): 552 s on 8 vCPUs (AMD EPYC 9755)."]}